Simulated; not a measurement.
{"formula": "Nb2CoIr9", "space_group": "P4/mmm", "property": "magnetic moments under pressure", "method": {"name": "r²SCAN, from cells of slightly less and more volume with the shape and atoms relaxed, at 0 K", "program": "dft", "known_error": "In our tests of r²SCAN on three strongly magnetic metals, the net moment's fall with pressure was within 12% of the measured one in two of them, but three times too small in YFe₂, and in 29 crystals whose d ln m/d ln V was 1 or more, another meta-GGA found no magnetic order in half, and typically differed by a factor of two in the rest."}, "notes": ["The values leave out spin–orbit coupling.", "The remaining notes are on the crystal's structure and ground state.", "r²SCAN puts the magnetic metals Cr, Fe and Co too low in energy beside many of their compounds, so one that has been made can seem unstable, most of all where that element is among its competing phases.", "r²SCAN can give a metal moments that are too large, or that the real one lacks, and can choose the wrong order."], "structure": {"cell": {"a": 3.871, "c": 11.571}, "sites": [["Nb", "2g", 0, 0, 0.3283], ["Co", "1a", 0, 0, 0], ["Ir", "1c", 0.5, 0.5, 0], ["Ir", "2e", 0, 0.5, 0.5], ["Ir", "2h", 0.5, 0.5, 0.3319], ["Ir", "4i", 0, 0.5, 0.1629]], "relaxed_in": "r²SCAN", "starting_structure": "a calculated one from the Alexandria database"}, "values": {"log_moment_slope_with_log_volume": 0.83, "hydrostatic_bulk_modulus_GPa": 327}, "ground_state": {"method": "r²SCAN", "program": "dft", "energy_above_hull_meV_per_atom": 35, "magnetic_order": "antiferromagnetic"}, "notes_on_the_results": {"notes": ["With 2% less and more volume (steps of 0.02 in ln V), and the shape and atoms relaxed, in the same magnetic order, the pressure changes by +6.86 and −6.22 GPa, which is a bulk modulus of 327 GPa. Each 1% of volume changes a by 0.34% and c by 0.33%.", "The integral of the spin density's size, which is 0.31 μB per atom, changes by −1.80% when squeezed and by +1.50% when stretched, so d ln m/d ln V is 0.83."]}, "run_times": {"this_property": ["r²SCAN relaxation in a fixed cell, 5 runs (24 atoms, 324 k-points, spin-polarised): from 99 s (2 steps) to 3.1 min (4 steps) on 16 vCPUs (Intel Xeon), summing to 11 min."]}}